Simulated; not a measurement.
{"formula": "CsPbBr3", "space_group": "Pnma", "property": "the electronic and static permittivities, Born charges and optical vibrations at Γ", "method": {"name": "the dielectric response, starting from the crystal as relaxed in HSEsol", "program": "our DFT code", "run_in": "HSEsol", "by_quantity": ["birefringence: HSEsol, of the electrons alone, at long wavelengths; in size", "refractive index: HSEsol, of the electrons alone, at long wavelengths"], "in_general": "Perturbation theory gives the electronic permittivity and, except in most magnets, the Born charges. Where it can't take the ground state's functional, another stands in. Harmonic vibrations give the ions' part. Against measurements, r²SCAN's electronic permittivity was typically 5% off (HSE06's 2%), at worst 31% high or 66% low, and the top frequency 3%. Across 120 crystals, r²SCAN's static permittivity was typically 4% off below 20, and 21% above. Our DFT code gives the electrons' response and force constants. A repeat uses VASP. Our own scripts take slopes where runs give only forces or Berry phases, impose symmetry and sum rules, find the modes, and apply Gonze and Lee's formulas.", "caveats": ["Our DFT code calculated the response to a field and the vibrations at Γ by perturbation theory in HSEsol, for the relaxed crystal. The force constants come from a coarser k-mesh than usual, and are corrected by the change that r²SCAN shows between the two. The field's k-mesh was a little too coarse. So the response is corrected by two thirds of the change that r²SCAN shows from that mesh to a converged one, since HSE06's electronic permittivity changed by about that share in our tests."]}, "structure": {"cell": {"a": 8.385, "b": 11.639, "c": 8.011}, "sites": [["Cs", "4c", 0.0653, 0.25, 0.479], ["Pb", "4a", 0, 0, 0], ["Br", "4c", 0.4867, 0.25, 0.5762], ["Br", "8d", 0.2029, 0.5391, 0.6988]], "relaxed_in": "HSEsol", "starting_structure": "a measured one from the Crystallography Open Database"}, "values": {"electronic_permittivity": 4.05, "static_permittivity": 21.0, "refractive_index": 2.012, "birefringence": 0.035, "lowest_optical_vibration_at_Γ_in_cm⁻¹": 20, "highest_vibration_at_Γ_without_the_longitudinal_shift_in_cm⁻¹": 154, "highest_vibration_at_Γ_with_the_longitudinal_shift_in_cm⁻¹": 154}, "notes_on_the_results": {"notes": ["Our DFT code calculated the response to a field and the vibrations at Γ by perturbation theory in HSEsol, for the relaxed crystal. The force constants come from a coarser k-mesh than usual, and are corrected by the change that r²SCAN shows between the two. The field's k-mesh was a little too coarse. So the response is corrected by two thirds of the change that r²SCAN shows from that mesh to a converged one, since HSE06's electronic permittivity changed by about that share in our tests. Uncorrected, its mean is 3.95.", "Electronic permittivity ε∞, with the ions held: 4.08 along a, 4.11 along b and 3.97 along c, with a mean of 4.05. Well below the gap and above the vibrations, the mean gives a refractive index of 2.012, and the birefringence is 0.035.", "Born charges in e, as means over directions: Cs +1.28, Pb +3.99, Br1 −1.78 (principal values −3.81, −0.82 and −0.70), Br2 −1.75 (principal values −3.69, −0.79 and −0.77).", "Static permittivity, with the ions free and the cell held: 22.0 along a, 20.8 along b and 20.2 along c, with a mean of 21.0. Of the 17.0 that the ions add to the mean, 3.82 comes from the vibration at 70 cm⁻¹ (kinetic energy 78% Br and 22% Pb), 3.62 from that at 64 cm⁻¹ (58% Br, 26% Pb and 16% Cs) and 3.28 from that at 67 cm⁻¹ (85% Br and 14% Pb). The lowest vibration that adds 0.1 or more is at 26 cm⁻¹ (59% Pb and 40% Br), and adds 0.17. The polar vibrations' mean frequency, weighted by what each adds and taken over inverse squares, is 59 cm⁻¹.", "Optical vibrations at Γ, without the longitudinal shift, run from 20 to 154 cm⁻¹, and number 57. The lowest one's kinetic energy is 43% Br, 35% Pb and 22% Cs, and the highest one's 100% Br. With the field that a long polar wave brings, the polar vibrations reach 150 cm⁻¹ at most, so the highest frequency is still the 154 of one that isn't polar."]}, "run_times": {"this_calculation": ["Our DFT code, HSEsol DFPT Γ-point phonons with their ground state (20 atoms, 4 k-points): 18 min on 32 vCPUs (AMD EPYC).", "Our DFT code, r²SCAN DFPT Γ-point phonons with their ground state, 2 runs (20 atoms): 1.7 min (4 k-points) and 4.7 min (24 k-points) on 16 vCPUs (AMD EPYC).", "Our DFT code, HSEsol single point (20 atoms, 8 k-points): 2.5 min on 16 vCPUs (Intel Xeon).", "Our DFT code, HSEsol DFPT permittivity and Born charges with their ground state (20 atoms, 8 k-points): 18 min on 32 vCPUs (AMD EPYC).", "Our DFT code, r²SCAN DFPT permittivity and Born charges with their ground state, 2 runs (20 atoms): 61 s (8 k-points) and 6.4 min (24 k-points, 600-point k-mesh for the field's response in a reduced basis) on 16 vCPUs (AMD EPYC).", "Together these used 23 vCPU-hours."]}}